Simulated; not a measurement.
{"material": "Al0.67Sc0.33N with Mg on 4.17% of the cation sites and Ti on 4.17% of the cation sites, stress-free", "wanted": "its permittivity, stiffness and piezoelectric constants", "series": ["Wurtzites with 2 Mg on cation sites and 2 Ti on cation sites, in a cell of 48 formula units, stress-free: the host changes", "Al0.67Sc0.33N with n Mg on cation sites and n Ti on cation sites, in a cell of 48 formula units, stress-free: the number n changes", "Al0.67Sc0.33N with 2 X on cation sites and 2 Ti on cation sites, in a cell of 48 formula units, stress-free: the element X changes", "Al0.67Sc0.33N with 2 Mg on cation sites and 2 X on cation sites, in a cell of 48 formula units, stress-free: the element X changes"], "method": "Plane-wave PAW DFT in our DFT code, at 0 K, in a neutral periodic cell of 48 formula units, Al28Sc16Ti2Mg2N48, with a smooth cutoff centred at 570 eV (510 in HSE06). Structures were searched with the learned potential PET-MAD, and relaxed on the forces of r²SCAN+rVV10. The cations are in one fixed quasi-random arrangement. The cell's a and c are relaxed, and it keeps its hexagonal shape. Values in r²SCAN, PBEsol, LDA and HSE06 are each relaxed again in that functional, on its own lattice. Gaps are between the last filled and the first empty level on four k-points that include Γ, after a search for lower electronic states. Optical permittivities and Born charges are by perturbation theory, on k-points that our DFT code refines. The ions' harmonic response, the stiffness and the Berry phases are by finite differences on the k-point (¼, ¼, ¼), and in HSE06 on those four points.", "definitions": "Permittivities are relative and at fixed strain, stiffnesses are at fixed field, and piezoelectric constants are the proper ones. All are those of one domain, with no part from moving walls, hopping defects or a change of phase. Axis 3 is c, from a cation to the anion that it bonds along c, and the tensors are averaged about it. d33f = e33/C33 and e31f = e31 − e33·C13/C33 are a clamped film's, kt² = e33²/(e33² + ε₀·ε33·C33), and the sound speed is the longitudinal one at open circuit. The effective polar frequency is that at which one vibration with all the Born charges' strength would give the ions' part of the permittivity. The shifts are means along axis 3, for a field or a strain along it, and linearity is tested only there. Coordinations are Hoppe's effective ones.", "known_errors": ["Mean errors of r²SCAN+rVV10 against measurements at room temperature, with marks that were set beforehand: undoped wurtzites' stiffness, 5% on 15 values (mark 10%); undoped wurtzites' piezoelectric constants, 17% on 6 values (mark 20%); undoped wurtzites' static permittivity, 8% on 5 values (mark 15%); AlScN's stiffness, 5% on 14 values (mark 10%) and 8% on 6 changes with doping (mark 50%); AlScN's piezoelectric constants e, 10% on 11 values (mark 20%) and 22% on 2 changes with doping (mark 50%); AlScN's piezoelectric constants d, 13% on 7 values (mark 30%); d33 in wurtzite alloys other than AlScN, 57% on 4 values (mark 30%), which misses; their gain in d33, 37% on 6 changes with doping (mark 50%); AlN alloys' coupling, 36% on 7 values (mark 30%) and 65% on 2 changes with doping (mark 50%), which misses; AlN alloys' sound speed, 6% on 5 values (mark 7%) and 20% on 3 changes with doping (mark 50%); AlN alloys' static permittivity, 19% on 8 values (mark 20%); wurtzites' optical permittivity, 12% on 11 values (mark 10%) and 37% on 5 changes with doping (mark 50%), which misses.", "For AlN and its alloys alone, the sizes were off by these amounts: static permittivity −35 to +15% (9 values); constants e −13 to +24% (14 values); constants d −22 to +28% (9 values); coupling −4 to +94% (7 values); stiffness −16 to +14% (19 values); optical permittivity −6 to −3% (3 values).", "Most alloys' measured values are films' or resonators', and laboratories differ by up to about half, so that error may not all be the method's. Strained films, GaN's piezoelectric constants and hosts other than AlN, GaN and ZnO weren't checked against measurements.", "Against denser k-meshes, in three alloys, the semilocal permittivities, stiffnesses and e33 moved by 0.2% at most, and the shears' e by under 2%.", "In 8 polar cells VASP, along our DFT code's patterns of shifts, differed on average by 12.6% in the ions' part of ε33, 1.2% in e33 and 0.3% in C33.", "In 12 nitride alloys, the standard deviation between two or three quasi-random arrangements was 0 to 8% in e33, 1 to 12% in d33f and 0 to 5% in ε33."], "phases": {"wurtzite": {"static_permittivity_33": {"r²SCAN+rVV10": 13.83, "r²SCAN": 13.73, "PBEsol": 15.02, "LDA": 15.0, "HSE06": 13.61}, "static_permittivity_11": {"r²SCAN+rVV10": 9.74, "r²SCAN": 9.78, "PBEsol": 10.33, "LDA": 10.14, "HSE06": 9.53}, "optical_permittivity_33": {"r²SCAN+rVV10": 5.44, "r²SCAN": 5.41, "PBEsol": 5.98, "LDA": 5.95, "HSE06": 5.14}, "optical_permittivity_11": {"r²SCAN+rVV10": 5.13, "r²SCAN": 5.11, "PBEsol": 5.59, "LDA": 5.56, "HSE06": 4.86}, "e33_C_per_m2": {"r²SCAN+rVV10": 2.72, "r²SCAN": 2.58, "PBEsol": 2.94, "LDA": 3.17, "HSE06": 2.7}, "e31_C_per_m2": {"r²SCAN+rVV10": -0.72, "r²SCAN": -0.68, "PBEsol": -0.75, "LDA": -0.81, "HSE06": -0.69}, "e15_C_per_m2": {"r²SCAN+rVV10": -0.22, "r²SCAN": -0.21, "PBEsol": -0.22, "LDA": -0.23, "HSE06": -0.21}, "d33_pm_per_V": {"r²SCAN+rVV10": 29.3, "r²SCAN": 25.8, "PBEsol": 42.8, "LDA": 51.7, "HSE06": 28.6}, "d31_pm_per_V": {"r²SCAN+rVV10": -10.3, "r²SCAN": -9.1, "PBEsol": -14.9, "LDA": -17.8, "HSE06": -10.0}, "d15_pm_per_V": {"r²SCAN+rVV10": -2.2, "r²SCAN": -2.1, "PBEsol": -2.3, "LDA": -2.2, "HSE06": -2.0}, "d33f_pm_per_V": {"r²SCAN+rVV10": 14.5, "r²SCAN": 13.39, "PBEsol": 18.27, "LDA": 19.87, "HSE06": 14.38}, "e31f_C_per_m2": {"r²SCAN+rVV10": -2.67, "r²SCAN": -2.43, "PBEsol": -3.19, "LDA": -3.64, "HSE06": -2.61}, "thickness_coupling_kt2_percent": {"r²SCAN+rVV10": 24.3, "r²SCAN": 22.1, "PBEsol": 28.8, "LDA": 32.2, "HSE06": 24.4}, "C33_GPa": {"r²SCAN+rVV10": 187, "r²SCAN": 193, "PBEsol": 161, "LDA": 160, "HSE06": 188}, "C11_GPa": {"r²SCAN+rVV10": 301, "r²SCAN": 299, "PBEsol": 285, "LDA": 299, "HSE06": 303}, "C12_GPa": {"r²SCAN+rVV10": 151, "r²SCAN": 146, "PBEsol": 149, "LDA": 160, "HSE06": 148}, "C13_GPa": {"r²SCAN+rVV10": 135, "r²SCAN": 131, "PBEsol": 133, "LDA": 143, "HSE06": 134}, "C44_GPa": {"r²SCAN+rVV10": 101, "r²SCAN": 100, "PBEsol": 96, "LDA": 102, "HSE06": 103}, "sound_speed_along_c_km_per_s": {"r²SCAN+rVV10": 8.53, "r²SCAN": 8.55, "PBEsol": 8.15, "LDA": 8.2, "HSE06": 8.54}, "gap_eV": {"r²SCAN+rVV10": 2.92, "r²SCAN": 2.94, "PBEsol": 2.57, "LDA": 2.53, "HSE06": 3.87}, "lattice_constants_A": {"r²SCAN+rVV10": [3.286, 4.985], "r²SCAN": [3.287, 5.008], "PBEsol": [3.294, 4.953], "LDA": [3.273, 4.889], "HSE06": [3.286, 4.988]}, "what_explains_them_in_r²SCAN+rVV10": {"c_over_a": 1.517, "mean_u": 0.3976, "least_and_most_buckling_of_a_column_A": [0.33, 0.62], "volume_per_cation_site_A3": 23.31, "density_g_per_cm3": 3.401, "by_element": {"Al": {"coordination": 4.0, "bond_A": 1.908, "bader_charge_e": 2.49, "born_charge_11_33_e": [2.67, 2.78], "shift_against_N_pm_per_MV_per_cm": 0.29, "shift_against_N_pm_per_percent_of_strain": 1.16}, "Sc": {"coordination": 4.0, "bond_A": 2.075, "bader_charge_e": 1.88, "born_charge_11_33_e": [3.0, 3.27], "shift_against_N_pm_per_MV_per_cm": 0.46, "shift_against_N_pm_per_percent_of_strain": 2.26}, "Ti": {"coordination": 3.9, "bond_A": 1.936, "bader_charge_e": 2.03, "born_charge_11_33_e": [3.5, 4.08], "shift_against_N_pm_per_MV_per_cm": 0.33, "shift_against_N_pm_per_percent_of_strain": 1.41}, "Mg": {"coordination": 4.0, "bond_A": 2.059, "bader_charge_e": 1.69, "born_charge_11_33_e": [1.84, 1.98], "shift_against_N_pm_per_MV_per_cm": 0.34, "shift_against_N_pm_per_percent_of_strain": 1.58}, "N": {"coordination": 3.8, "bond_A": 1.954, "bader_charge_e": -2.24, "born_charge_11_33_e": [-2.78, -2.97]}}, "largest_shear_stress_that_the_held_shape_leaves_GPa": 0.5, "effective_polar_frequency_11_33_per_cm": [606, 478], "ions'_part_of_the_permittivity_33": {"linear": 8.38, "between fields of ±1 MV/cm": 8.37}, "with_the_ions_clamped": {"e33_C_per_m2": -0.52, "C33_GPa": 350}, "ions'_part_of_e33_C_per_m2": {"linear": 3.23, "between strains of ±0.5%": 3.24}}}}, "changes": {"from": "AlN with Sc on 33.3% of the cation sites, stress-free", "the wurtzite phase's static permittivity along c": {"r²SCAN+rVV10": 0.9, "r²SCAN": 0.84, "PBEsol": 1.11, "LDA": 1.24, "HSE06": 0.83, "methods_agree_on_the_sign": "yes"}, "the wurtzite phase's e33, in C/m²": {"r²SCAN+rVV10": 0.2, "r²SCAN": 0.17, "PBEsol": 0.25, "LDA": 0.32, "HSE06": 0.17, "methods_agree_on_the_sign": "yes"}, "the wurtzite phase's d33 with its plane clamped, in pm/V": {"r²SCAN+rVV10": 2.44, "r²SCAN": 2.07, "PBEsol": 3.75, "LDA": 4.58, "HSE06": 2.21, "methods_agree_on_the_sign": "yes"}, "the wurtzite phase's thickness coupling kt², in %": {"r²SCAN+rVV10": 3.3, "r²SCAN": 2.8, "PBEsol": 4.8, "LDA": 5.8, "HSE06": 3.0, "methods_agree_on_the_sign": "yes"}, "the wurtzite phase's C33, in GPa": {"r²SCAN+rVV10": -22, "r²SCAN": -20, "PBEsol": -24, "LDA": -27, "HSE06": -20, "methods_agree_on_the_sign": "yes"}}, "r²SCAN+rVV10_structure_of_the_wurtzite_phase": {"cell_A": [[9.858, 0.0, 0.0], [0.0, 11.383, 0.0], [0.0, 0.0, 9.97]], "fractional_positions": {"Al": "0.9990 0.0079 0.0031; 0.1655 0.2414 0.0025; 0.9970 0.1597 0.2512; 0.9932 0.0056 0.5033; 0.1534 0.2509 0.5004; 0.9942 0.1629 0.7553; 0.1581 0.9252 0.2563; 0.9921 0.4985 0.5078; 0.9954 0.6749 0.7448; 0.1605 0.9217 0.7511; 0.3334 0.1695 0.2629; 0.5080 0.4086 0.2609; 0.5107 0.2479 0.5003; 0.3406 0.4957 0.0101; 0.5022 0.7510 0.9996; 0.5097 0.9208 0.2590; 0.5135 0.7518 0.5054; 0.5035 0.9135 0.7467; 0.8349 0.2417 0.0001; 0.6688 0.1614 0.2577; 0.6734 0.9978 0.5046; 0.8325 0.2439 0.5042; 0.6724 0.1600 0.7498; 0.8346 0.9217 0.2578; 0.6743 0.5043 0.5039; 0.8304 0.7518 0.5077; 0.6715 0.6753 0.7555; 0.8381 0.9222 0.7476", "Sc": "0.1596 0.4085 0.2428; 0.9951 0.4970 0.9860; 0.1619 0.7559 0.9993; 0.1588 0.7545 0.4923; 0.3315 0.9990 0.0069; 0.5008 0.2519 0.0016; 0.3359 0.9983 0.4830; 0.3318 0.1624 0.7347; 0.5046 0.4157 0.7402; 0.3391 0.6738 0.2401; 0.3327 0.4960 0.4826; 0.3356 0.6708 0.7479; 0.6686 0.9982 0.9958; 0.8297 0.4088 0.2551; 0.8337 0.7590 0.9930; 0.6690 0.6697 0.2453", "Ti": "0.1645 0.4121 0.7513; 0.8314 0.4104 0.7413", "Mg": "0.9933 0.6703 0.2556; 0.6617 0.5005 0.9959", "N": "0.9968 0.0022 0.1951; 0.1651 0.2300 0.1938; 0.9942 0.1671 0.4436; 0.1448 0.4115 0.4532; 0.9998 0.0054 0.6929; 0.1458 0.2519 0.6922; 0.0007 0.1693 0.9452; 0.1803 0.4066 0.9483; 0.9930 0.4996 0.1886; 0.1651 0.7664 0.2101; 0.9834 0.6577 0.4669; 0.1478 0.9298 0.4435; 0.9995 0.5025 0.7089; 0.1559 0.7595 0.7068; 0.9987 0.6663 0.9320; 0.1537 0.9301 0.9409; 0.3370 0.0037 0.2278; 0.5019 0.2446 0.2158; 0.3302 0.1857 0.4583; 0.5194 0.4110 0.4578; 0.3333 0.9841 0.6957; 0.5170 0.2396 0.6912; 0.3242 0.1691 0.9427; 0.4884 0.4195 0.9414; 0.3457 0.4874 0.2087; 0.5039 0.7701 0.1876; 0.3485 0.6757 0.4561; 0.5210 0.9106 0.4478; 0.3190 0.4932 0.6923; 0.5154 0.7544 0.6939; 0.3411 0.6587 0.9655; 0.4958 0.9064 0.9350; 0.6688 0.0028 0.2067; 0.8327 0.2329 0.1914; 0.6713 0.1622 0.4492; 0.8325 0.4108 0.4716; 0.6693 0.9983 0.6981; 0.8336 0.2394 0.6938; 0.6768 0.1701 0.9375; 0.8276 0.3975 0.9287; 0.6577 0.4910 0.2033; 0.8328 0.7684 0.1977; 0.6714 0.6664 0.4570; 0.8357 0.9181 0.4520; 0.6815 0.5128 0.6972; 0.8329 0.7579 0.7017; 0.6578 0.6736 0.9434; 0.8481 0.9318 0.9342"}}, "run_times": ["one phase's search with PET-MAD, and its r²SCAN+rVV10 relaxations in our DFT code, 2 runs (96 atoms): 136 to 397 s each on 8 vCPUs (AMD EPYC, Intel Xeon).", "r²SCAN+rVV10 relaxations and responses to fields and strains, for 1 phase, in our DFT code (96 atoms): 619 s on 16 vCPUs (AMD EPYC).", "the phases relaxed again in r²SCAN, in our DFT code, with steps from PET-MAD (96 atoms): 127 s on 8 vCPUs (Intel Xeon).", "r²SCAN relaxations and responses to fields and strains, for 1 phase, in our DFT code (96 atoms): 659 s on 16 vCPUs (Intel Xeon).", "the phases relaxed again in PBEsol, in our DFT code, with steps from PET-MAD (96 atoms): 97 s on 8 vCPUs (Intel Xeon).", "PBEsol relaxations and responses to fields and strains, for 1 phase, in our DFT code (96 atoms): 360 s on 16 vCPUs (AMD EPYC).", "the phases relaxed again in LDA, in our DFT code, with steps from PET-MAD (96 atoms): 63 s on 8 vCPUs (Intel Xeon).", "LDA relaxations and responses to fields and strains, for 1 phase, in our DFT code (96 atoms): 293 s on 16 vCPUs (AMD EPYC).", "HSE06 relaxations and responses to fields and strains, for 1 phase, in our DFT code (96 atoms): 3,296 s on 16 vCPUs (AMD EPYC 9R45)."]}